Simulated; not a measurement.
{"formula": "LaScGe2O7", "space_group": "C2", "property": "lattice thermal conductivity", "of": {"temperature_K": 600}, "method": {"name": "the phonons' Boltzmann equation with three-phonon, four-phonon and isotope scattering, and wave-like tunnelling between branches, on forces from r²SCAN", "program": "The DFT code, phono3py 4.13 and FourPhonon 1.3, with our own scripts for the force constants", "known_error": "In our test of r²SCAN near 300 K on 7 crystals with such strongly damped phonons, it was typically a factor of 1.4 from the measured value, and mostly too low."}, "notes": ["The crystal is taken as perfectly ordered, and any mixing of its elements on one kind of site, as in a solid solution, would usually lower the conductivity, and greatly if their masses differ widely.", "The conductivity is a mean over directions, for the perfect lattice as it is at 0 K, whether or not that survives to this temperature.", "The force constants were fitted to the forces in 142 randomly displaced supercells, with Born charges found by perturbation theory with r²SCAN.", "The strongest bonds set the cubic forces' share, which says little of a loosely held atom.", "The carriers' medians are weighted by the heat that each mode carries, and that of the free path needn't be the product of the other two. These medians follow whichever modes still carry the heat, so more scattering can raise them.", "Branches are counted from the lowest at each wavevector.", "The phonons' mesh has 770 wavevectors, and a listed mode's share of the heat is that of all its equivalent wavevectors together. The modes nearest Γ also stand for the longer waves that the mesh misses, so their shares, and those of the lowest frequencies, depend on the mesh. The four-phonon rates are sampled at random, so the lifetime and share of a mode that is scattered mostly that way can be far off.", "Tunnelling between branches is in the conductivity, and is left out of the shares of the heat and of the medians.", "Wavevectors q are in the reciprocal axes of the conventional cell.", "The remaining notes are on the crystal's structure and ground state.", "The gap in r²SCAN is typically 20 to 30% too narrow, by our tests."], "caution": "Some of these results are doubtful; see the notes after them.", "structure": {"cell": {"a": 7.082, "b": 8.912, "c": 4.857, "beta": 100.08}, "sites": [["La", "2a", 0, 0, 0], ["Sc", "2a", 0, 0.5963, 0], ["Ge", "4c", 0.2228, 0.2788, 0.4229], ["O", "2b", 0, 0.2075, 0.5], ["O", "4c", 0.115, 0.7853, 0.2654], ["O", "4c", 0.1969, 0.4443, 0.228], ["O", "4c", 0.2242, 0.6298, 0.7859]], "relaxed_in": "r²SCAN", "starting_structure": "a calculated one from the Alexandria database"}, "values": {"conductivity_W_per_m_K": 2.0, "conductivity_by_axis_W_per_m_K": {"a": 2.2, "b": 1.6, "c": 2.2}, "principal_conductivities_W_per_m_K": [1.6, 2.0, 2.5], "isotopically_pure_conductivity_W_per_m_K": 2.1, "conductivity_in_100_nm_grains_W_per_m_K": 1.8, "conductivity_by_axis_within_one_100_nm_grain_W_per_m_K": {"a": 2.0, "b": 1.4, "c": 2.0}, "frequency_below_which_heat_is_carried_in_100_nm_grains_cm-1": {"50%": 74, "90%": 343}, "percent_of_heat_by_the_lowest_three_branches_in_100_nm_grains": 63, "lattice_thermal_diffusivity_mm2_per_s": 0.74, "isochoric_heat_capacity_MJ_per_m3_K": 2.76, "heat_carriers": {"median_free_path_nm": 7.0, "median_speed_km_per_s": 2.8, "median_lifetime_ps": 2.3, "percent_of_heat_capacity_that_carries_half_the_heat": 0.89}, "frequency_below_which_heat_is_carried_cm-1": {"50%": 64, "90%": 320}, "percent_of_heat_by_frequency_cm-1": {"0 to 50": 36, "50 to 100": 31, "100 to 150": 11, "150 to 200": 4, "200 to 250": 3, "250 to 300": 3, "300 to 350": 3, "350 to 400": 2, "400 to 450": 1, "over 450": 5}, "percent_of_heat_by_branch": {"1": 22, "2": 28, "3": 18, "4": 6, "5": 3, "6": 1, "7 to 33": 23}, "modes_that_carry_the_most_heat": [{"branch": 3, "at": "q = (0, 0, 1/11)", "equivalent_wavevectors": 2, "frequency_cm-1": 38, "speed_km_per_s": 6.2, "lifetime_ps": 8.9, "percent_of_heat": 2.7}, {"branch": 3, "at": "q = (1/7, 1/5, 0)", "equivalent_wavevectors": 4, "frequency_cm-1": 64, "speed_km_per_s": 6.3, "lifetime_ps": 4.2, "percent_of_heat": 2.7}, {"branch": 3, "at": "q = (0, 1/5, 0)", "equivalent_wavevectors": 2, "frequency_cm-1": 42, "speed_km_per_s": 5.4, "lifetime_ps": 8.0, "percent_of_heat": 2.4}, {"branch": 1, "at": "q = (1/7, 0, 0)", "equivalent_wavevectors": 2, "frequency_cm-1": 22, "speed_km_per_s": 3.6, "lifetime_ps": 19, "percent_of_heat": 2.2}, {"branch": 1, "at": "q = (0, 1/5, 1/11)", "equivalent_wavevectors": 4, "frequency_cm-1": 25, "speed_km_per_s": 2.5, "lifetime_ps": 19, "percent_of_heat": 2.0}, {"branch": 2, "at": "q = (1/7, 0, 0)", "equivalent_wavevectors": 2, "frequency_cm-1": 28, "speed_km_per_s": 3.8, "lifetime_ps": 15, "percent_of_heat": 1.9}, {"branch": 2, "at": "q = (0, 1/5, 1/11)", "equivalent_wavevectors": 4, "frequency_cm-1": 31, "speed_km_per_s": 3.9, "lifetime_ps": 8.0, "percent_of_heat": 1.9}, {"branch": 1, "at": "q = (1/7, 1/5, −1/11)", "equivalent_wavevectors": 4, "frequency_cm-1": 35, "speed_km_per_s": 3.4, "lifetime_ps": 9.4, "percent_of_heat": 1.6}], "heat_capacity_weighted_anharmonic_linewidth_percent_of_frequency": 5.0, "cubic_forces_at_classical_thermal_displacements_percent_of_harmonic": 22, "four_phonon_percent_of_heat_carrying_phonons_scattering": 23, "tunnelling_percent_of_conductivity": 29}, "ground_state": {"method": "r²SCAN", "program": "dft", "energy_above_hull_meV_per_atom": 10, "magnetic_order": "none"}, "notes_on_the_results": {"notes": ["The direction of the lowest principal value lies along b.", "The conductivity would be 24% higher without four-phonon scattering, and unchanged in the relaxation-time approximation.", "Our own correction for the longest sound waves, which phono3py's mesh samples poorly, gives 9% of the conductivity.", "The grains' walls are taken to scatter every phonon. The conductivity in grains includes 0.59 W/(m K) of tunnelling, which was calculated again with the walls' scattering added to the modes' widths. The values by axis within one grain include tunnelling.", "Tunnelling isn't calculated again for the mean values without four-phonon scattering and with one isotope of each element, but is held at 0.59 W/(m K).", "By the fitted force constants, the lowest optical mode at Γ is 81 cm⁻¹, moving the atoms mostly along c, with 61% of its kinetic energy on La, 16% on O, 12% on Sc and 11% on Ge; and the lowest mode of the waves that double the cell, at q = (1/2, 1/2, 0), is 46 cm⁻¹, with 58% of its kinetic energy on La, 21% on Ge and 16% on O. A mode can be low because its atoms are heavy, so these shares needn't show which atom is held most loosely.", "At 600 K its phonons are strongly damped. Heat then also shifts their frequencies, which is left out, and can change the value by a third or more.", "A separate calculation of its harmonic spectrum, by frozen waves, found no imaginary mode at its own wavevectors."]}, "run_times": {"this_property": ["Drawing of randomly displaced supercells: 2 s on 4 vCPUs (Intel Xeon).", "r²SCAN single point, 114 runs: from 11 s (33 atoms, 6 k-points) to 32 s (55 atoms, 6 k-points) on 4 vCPUs (AMD EPYC), summing to 37 min.", "r²SCAN single point, 32 runs: from 8 s (55 atoms, 2×2×2 k-mesh) to 15 s (55 atoms, 9 k-points) on 16 vCPUs (AMD EPYC), summing to 5.6 min.", "r²SCAN DFPT permittivity and Born charges with their ground state (11 atoms, 75 k-points, further k-points of its own for the field's response): 14 s on 16 vCPUs (AMD EPYC).", "phono3py and FourPhonon, phonon Boltzmann transport with three-phonon scattering and randomly sampled four-phonon processes, after a fit of force constants to given forces (11 atoms, 770 three-phonon q-points): 10 min on 16 vCPUs (AMD EPYC).", "Together these used 6.8 vCPU-hours."]}}